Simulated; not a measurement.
{"formula": "CoIr2", "space_group": "I4/mmm", "property": "plasma frequency and Fermi velocity", "method": {"name": "r²SCAN", "program": "The DFT code and BoltzTraP2 26.3.1", "known_error": "In our tests on 28 metals, its plasma frequencies missed the measured ones by 13% in the median and were mostly too high, most of all in the magnets Fe and FeSn, at 1.7 and 2.6 times the measured."}, "notes": ["BoltzTraP2 interpolated the bands from 255 irreducible k-points. The sums over the Fermi surface are at 300 K, without spin–orbit coupling. The plasma frequency is Drude's, unscreened. All electrons are taken to have one mean free path λ, which isn't calculated. Correlations that make electrons heavier are left out.", "These are the figures of the magnetic order that is given, and can change much with that order.", "The remaining notes are on the crystal's structure and ground state.", "r²SCAN puts the magnetic metals Cr, Fe and Co too low in energy beside many of their compounds, so one that has been made can seem unstable, most of all where that element is among its competing phases.", "r²SCAN can give a metal moments that are too large, or that the real one lacks, and can choose the wrong order."], "structure": {"cell": {"a": 2.692, "c": 10.93}, "sites": [["Co", "2a", 0, 0, 0], ["Ir", "4e", 0, 0, 0.3377]], "relaxed_in": "r²SCAN", "starting_structure": "a calculated one from the Alexandria database"}, "values": {"plasma_frequency_eV": 6.06, "rms_fermi_velocity_1e5_m_per_s": 4.31, "resistivity_times_mean_free_path_1e-16_ohm_m2": 6.5, "lowest_plasma_frequency_eV": 4.86, "highest_plasma_frequency_eV": 6.58, "resistivity_times_mean_free_path_along_best_axis_1e-16_ohm_m2": 5.66, "resistivity_times_mean_free_path_along_worst_axis_1e-16_ohm_m2": 9.28}, "ground_state": {"method": "r²SCAN", "program": "dft", "energy_above_hull_meV_per_atom": 49, "magnetic_order": "antiferromagnetic"}, "notes_on_the_results": {"notes": ["The plasma frequency is 6.58 eV in the ab plane and 4.86 along c, with a root mean square of 6.06. On their own k-mesh, these sums have 1.00 states per eV and atom at the Fermi level.", "The resistivity times λ is 5.66 × 10⁻¹⁶ Ω m² in the ab plane and 9.28 along c, with a harmonic mean of 6.50."]}, "run_times": {"this_property": ["r²SCAN single point with band energies (6 atoms, 1,176 k-points, bands at 98 k-points, spin-polarised): 22 s on 4 vCPUs (AMD EPYC).", "r²SCAN single point with band energies, 2 runs (6 atoms, 1,176 k-points, spin-polarised): 12 s (bands at 255 k-points) and 18 s (bands at 320 k-points) on 16 vCPUs (AMD EPYC).", "BoltzTraP2, band interpolation and Boltzmann transport, 2 runs (6 atoms, 28 bands): 19 s (98 irreducible k-points) and 31 s (255 irreducible k-points) on 4 vCPUs (AMD EPYC).", "Together these used 13 vCPU-minutes."]}}